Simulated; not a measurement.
{"formula": "Ge3Te2Se", "space_group": "Pmmn", "property": "phonon spectrum", "method": {"name": "harmonic phonons by finite displacements in r²SCAN+rVV10", "program": "Our DFT code for the forces and phonopy 4.13 for the interpolation, with our own scripts for the force constants and sums", "known_error": "In our tests of r²SCAN, 11 of 136 crystals with a measured structure had an imaginary mode, and in 7 crystals whose lowest mode was at 20i to 73i cm⁻¹, VASP's lay within 9 cm⁻¹ of it."}, "notes": ["The force constants are from frozen waves at 8 distinct wavevectors, on a superlattice that is at least 8 Å across.", "The LO–TO splitting is from Born charges and ε∞ found by perturbation theory in our DFT code with r²SCAN.", "The optical frequencies at Γ are without the shift of the longitudinal modes.", "The zone's boundary is listed only where a wave doubles the cell.", "The dispersion's lines are in the reciprocal axes of the conventional cell, and run from Γ up to the wave that doubles the primitive cell. A point with * is interpolated, which is least sure for the lowest branches, and can make a real mode imaginary. At ζ = 0 the longitudinal modes have their shift for that direction. On a superlattice under 10 Å across, a low mode with * can be off by half or more, as one was in our test of HfVGe.", "A negative frequency is an imaginary one.", "Wavevectors q are in the reciprocal axes of the conventional cell.", "The values leave out spin–orbit coupling."], "caution": "Some of these results are doubtful; see the notes after them.", "structure": {"origin_choice": 2, "cell": {"a": 4.131, "b": 12.363, "c": 5.924}, "sites": [["Ge", "2a", 0.25, 0.25, 0.2022], ["Ge", "4e", 0.25, 0.5897, 0.236], ["Te", "4e", 0.25, 0.5792, 0.7482], ["Se", "2a", 0.25, 0.25, 0.7727]], "relaxed_in": "r²SCAN+rVV10", "starting_structure": "a calculated one from the Alexandria database"}, "values": {"has_imaginary_modes": true, "most_imaginary_frequency_cm-1": -98, "most_imaginary_at": "Γ", "highest_frequency_cm-1": 201, "optical_frequencies_at_gamma_cm-1": [-98, -95, -46, -33, -25, 43, 44, 45, 58, 61, 68, 69, 74, 75, 78, 83, 90, 91, 92, 96, 103, 105, 106, 108, 113, 118, 125, 127, 140, 152, 165, 171, 174], "highest_longitudinal_frequency_at_gamma_cm-1": 179, "frequencies_at_zone_boundary_cm-1": {"q = (0, 0, 1/2)": [-68, -60, -32, -20, 33, 33, 59, 66, 66, 67, 70, 72, 88, 90, 92, 101, 104, 104, 104, 109, 112, 113, 114, 117, 118, 122, 124, 125, 133, 134, 140, 164, 170, 170, 199, 201], "q = (1/2, 1/2, 0)": [-42, -42, -14, -14, 42, 42, 54, 54, 64, 64, 68, 68, 73, 73, 78, 78, 80, 80, 89, 89, 93, 93, 97, 97, 112, 112, 114, 114, 118, 118, 132, 132, 145, 145, 169, 169], "q = (0, 1/2, 0)": [-18, -18, -17, -17, 24, 24, 31, 31, 51, 51, 57, 57, 70, 70, 74, 74, 79, 79, 80, 80, 89, 89, 94, 94, 98, 98, 119, 119, 124, 124, 145, 145, 158, 158, 172, 172], "q = (1/2, 0, 0)": [12, 12, 42, 42, 50, 50, 51, 51, 65, 65, 67, 67, 69, 69, 79, 79, 81, 81, 87, 87, 94, 94, 98, 98, 101, 101, 105, 105, 121, 121, 122, 122, 146, 146, 169, 169], "q = (1/2, 1/2, 1/2)": [17, 17, 24, 24, 67, 67, 73, 73, 81, 81, 84, 84, 96, 96, 97, 97, 101, 101, 107, 107, 111, 111, 115, 115, 116, 116, 126, 126, 127, 127, 145, 145, 165, 165, 195, 195], "q = (0, 1/2, 1/2)": [41, 41, 44, 44, 51, 51, 58, 58, 71, 71, 79, 79, 84, 84, 85, 85, 102, 102, 104, 104, 106, 106, 117, 117, 121, 121, 126, 126, 132, 132, 154, 154, 168, 168, 199, 199], "q = (1/2, 0, 1/2)": [43, 43, 59, 59, 63, 63, 65, 65, 75, 75, 88, 88, 89, 89, 98, 98, 101, 101, 104, 104, 112, 112, 112, 112, 119, 119, 123, 123, 129, 129, 139, 139, 165, 165, 195, 195]}, "dispersion_cm-1": {"(ζ, 0, 0)": {"ζ = 0": [-95, -46, -33, -25, 0, 0, 0, 43, 44, 45, 58, 61, 68, 69, 74, 75, 78, 83, 90, 90, 91, 92, 103, 105, 106, 108, 113, 117, 125, 127, 131, 140, 152, 165, 171, 174], "ζ = 1/4*": [-26, 35, 38, 44, 44, 48, 53, 54, 64, 67, 67, 69, 74, 74, 76, 77, 81, 83, 87, 88, 91, 93, 99, 101, 103, 104, 107, 108, 109, 114, 116, 138, 140, 142, 166, 168], "ζ = 1/2": [12, 12, 42, 42, 50, 50, 51, 51, 65, 65, 67, 67, 69, 69, 79, 79, 81, 81, 87, 87, 94, 94, 98, 98, 101, 101, 105, 105, 121, 121, 122, 122, 146, 146, 169, 169]}, "(0, ζ, 0)": {"ζ = 0": [-98, -46, -33, -25, 0, 0, 0, 39, 44, 45, 58, 61, 68, 69, 74, 75, 78, 83, 90, 91, 92, 96, 103, 105, 106, 108, 113, 116, 125, 127, 132, 142, 152, 165, 171, 174], "ζ = 1/4*": [-73, -39, -38, 12, 20, 26, 30, 38, 44, 50, 51, 61, 63, 69, 74, 74, 77, 79, 86, 87, 88, 92, 97, 101, 110, 114, 115, 115, 122, 124, 139, 146, 150, 165, 171, 173], "ζ = 1/2": [-18, -18, -17, -17, 24, 24, 31, 31, 51, 51, 57, 57, 70, 70, 74, 74, 79, 79, 80, 80, 89, 89, 94, 94, 98, 98, 119, 119, 124, 124, 145, 145, 158, 158, 172, 172]}, "(0, 0, ζ)": {"ζ = 0": [-98, -95, -46, -33, 0, 0, 0, 43, 44, 45, 58, 61, 68, 69, 74, 75, 77, 83, 88, 91, 92, 96, 103, 105, 106, 108, 113, 117, 125, 127, 128, 140, 156, 165, 174, 179], "ζ = 1/4*": [-86, -81, -39, -28, 22, 22, 49, 56, 64, 68, 70, 71, 78, 84, 84, 85, 88, 94, 100, 101, 104, 105, 107, 108, 109, 114, 116, 120, 125, 130, 137, 151, 159, 169, 188, 190], "ζ = 1/2": [-68, -60, -32, -20, 33, 33, 59, 66, 66, 67, 70, 72, 88, 90, 92, 101, 104, 104, 104, 109, 112, 113, 114, 117, 118, 122, 124, 125, 133, 134, 140, 164, 170, 170, 199, 201]}}, "density_of_states": {"bin_width_cm-1": 20, "percent_of_modes": [1, 4, 11, 18, 21, 21, 9, 6, 4, 3, 0], "percent_imaginary": 2.2}, "mean_frequency_cm-1": null, "zero_point_energy_meV_per_atom": null, "vibrational_entropy_J_per_K_mol_atoms": null, "isochoric_heat_capacity_J_per_K_mol_atoms": null}, "ground_state": {"method": "r²SCAN+rVV10", "program": "our DFT code", "energy_above_hull_meV_per_atom": 67, "magnetic_order": "none"}, "notes_on_the_results": {"notes": ["There are imaginary modes at 4 of the 8 wavevectors that were calculated. The lowest calculated mode is 98i cm⁻¹ at Γ. It has 60% of its kinetic energy on Ge, 20% on Se and 20% on Te, and moves the atoms mostly along a. Ge moves furthest. So the crystal would distort at 0 K, unless zero-point motion prevents it. Heat can make such a structure stable, which harmonic phonons can't show.", "The sums over the modes don't count as values, since they need every mode to be real. With every imaginary mode, which is 2.2% of all, taken as a real one of the same size, the sums over the zone give a mean frequency of 96 cm⁻¹, a zero-point energy of 17.8 meV per atom, and at 298 K an entropy of 46.9 and a heat capacity of 24.4 J/(K·mol of atoms).", "The remaining notes are on the crystal's structure and ground state.", "Another structure of this formula, one from OQMD in space group P3m1, lies 22 meV per atom below the crystal.", "In r²SCAN+rVV10, a gap as narrow as this crystal's is often half the real one, or less."]}, "run_times": {"this_property": ["Our DFT code, r²SCAN+rVV10 single point, 51 runs: from 15 s (12 atoms, 192 k-points) to 69 s (24 atoms, 96 k-points) on 16 vCPUs (AMD EPYC), summing to 38 min.", "Our DFT code, r²SCAN DFPT permittivity and Born charges with their ground state (12 atoms, 150 k-points, 1,200-point k-mesh for the density and further k-points of its own for the field's response): 5.4 min on 16 vCPUs (AMD EPYC).", "phonopy, phonon spectrum and thermal properties from given force constants (12 atoms): 3 s on 4 vCPUs (AMD EPYC).", "phonopy, phonon density of states from given force constants (12 atoms): 2 s on 4 vCPUs (AMD EPYC).", "phonopy, phonon dispersion from given force constants (12 atoms): 2 s on 4 vCPUs (AMD EPYC).", "Together these used 12 vCPU-hours."]}}